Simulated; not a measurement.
{"formula": "PtCu4", "space_group": "I4/m", "property": "orbital make-up of the electronic states", "method": {"name": "r²SCAN, with Löwdin's projections of the states", "program": "our DFT code", "known_error": "In our tests on 61 crystals, our DFT code and VASP agreed within 0.05 eV on a centre and 1 point on a share nine times in ten, but another choice of orbitals often changes a share by 10 to 60% of itself, and typically moves a centre by 0.1 eV, or by 0.3 for an early metal's d and 0.7 for a metal's p."}, "notes": ["Our DFT code projects the states on free atoms' orbitals, made orthogonal by Löwdin's method, and our own script averages over energy, so counts and shares are approximate.", "A shell's centre is the mean energy of the middle 80% of its filled states, over all its element's atoms, and its marks are the means around their 10% and 90% points. Its count includes its share of the bonds, so a formally empty shell has one too.", "Energies are from the Fermi level, and states are counted down to −12 eV. A shell may have gaps between its marks, so its centre is a mean and needn't be a level. Weight in a distant band can pull a mark far out, and the centre too.", "Densities of states are of both spins, and are converged to about 5%, except beside narrow peaks and in dips. Those at the Fermi level are averaged over about 0.1 eV, so beside a steep edge they take in its tail.", "These states are calculated without spin–orbit coupling, which would split Pt 5d."], "caution": "Some of these results are doubtful; see the notes after them.", "values": {"filled_shells": {"Pt 5d": {"electrons_per_atom": 9.3, "centre_eV": -3.32, "lower_mark_eV": -5.4, "upper_mark_eV": -1.0}, "Cu 3d": {"electrons_per_atom": 9.8, "centre_eV": -2.78, "lower_mark_eV": -4.5, "upper_mark_eV": -1.4}}, "states_at_the_fermi_level_per_eV_per_atom": 0.31, "mean_states_per_eV_per_atom_in_ranges_from_the_fermi_level": {"−1.5 to 0 eV": 0.99, "−0.3 to 0 eV": 0.33, "0 to 0.3 eV": 0.3, "0 to 1.5 eV": 0.28}, "shares_at_the_fermi_level_percent": {"Cu 3d": 31, "Pt 5d": 19, "the rest": 50}, "states_at_the_fermi_level_per_eV_per_atom_of_its_element": {"Pt 5d": 0.3, "Cu 3d": 0.12}}, "structure": {"cell": {"a": 5.759, "c": 3.716}, "sites": [["Pt", "2a", 0, 0, 0], ["Cu", "8h", 0.1967, 0.4042, 0]], "relaxed_in": "r²SCAN", "starting_structure": "a calculated one from the Alexandria database"}, "ground_state": {"method": "r²SCAN", "program": "our DFT code", "energy_above_hull_meV_per_atom": 20, "magnetic_order": "none"}, "notes_on_the_results": {"notes": ["Within 1.5 eV of the Fermi level the density of states, per eV and atom and averaged over about 0.1 eV, is highest (2.09) at −1.20 eV. Within 1.5 eV of the Fermi level it is lowest (0.27) at +1.30 eV.", "The rest of the states lies in shells that aren't named, such as most elements' outer s, or in no orbital, as between the atoms. At the Fermi level it is so large that the named shells are a poor description. Most metals' empty p shells aren't projected on, so their neighbours' counts and shares take in part of that weight."]}, "run_times": {"this_property": ["Our DFT code, r²SCAN single point with density of states (5 atoms, 11×11×11 k-mesh, 21×21×21 k-mesh for the density of states): 21 s on 16 vCPUs (AMD EPYC)."]}}